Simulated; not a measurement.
{"material": "MgS₀.₁₈₇₅Se₀.₈₁₂₅/InAs₀.₂₅P₀.₇₅ on InAs₀.₂₅P₀.₇₅(110)", "family": "junctions between semiconductors of different families", "design": {"substrate": "InAs0.25P0.75", "face": "110", "first": "MgS0.1875Se0.8125", "second": "InAs0.25P0.75"}, "junction": "MgS₀.₁₈₇₅Se₀.₈₁₂₅/InAs₀.₂₅P₀.₇₅ on InAs₀.₂₅P₀.₇₅(110)", "substrate": "InAs0.25P0.75", "face": "110", "method": "VASP. Each layer is strained to the substrate's lattice and relaxed in r²SCAN+rVV10. Its band edges are HSE06's, plus the shift that spin–orbit coupling gives the valence edge in r²SCAN. A superlattice of the two, relaxed in r²SCAN, lines them up. An alloy's conduction edge is the centre of its lowest unfolded valley. Its valence edge comes from the centre of its cell's three top levels, split again by the standard three-band formula, with its parents' calculated splitting under this strain and the cell's own strength of spin–orbit coupling.", "check_against_measurements": {"summary": "Against 14 measured junctions between families, the barrier for holes missed by 0.38 eV on average and by up to 0.75. Ten have germanium or its tin alloy as one side, six of them from one laboratory, and all ten steps came out too large in size. Only two join a III–V to a II–VI, and both came out about 0.2 eV too small. The other two, with silicon and copper chloride, came out 0.6 eV too small, and silicon-rich layers were left out of these rules after that was seen. Ten were measured on (001), where the offset depends on the interface's make-up, and all were calculated on (110). Barriers for electrons missed by 0.34 on average, their changes were no better than predicting none, and the gaps weren't scored.", "properties": {"barrier for holes": {"bar": "missed, with values 0.38 eV off on average against a bar of 0.34, though its error in a change is 0.17 where predicting no change has 0.49", "least_change_taken_as_resolved": "0.65 eV"}}, "failed": {"barrier for electrons": "an error in a change of 0.34 eV, against a bar of 0.17 and 0.33 for predicting no change"}}, "limits": "The atoms are at rest and the interfaces abrupt. Each layer is taken as coherent and uniform, whether or not it could be grown so. This method's gaps are mostly too small, by up to about 0.3 eV in cubic III–V compounds, 0.5 in cubic II–VI ones and 0.9 in ZnO, so it can close a narrow gap that is really open. Real interfaces between families mix and dope each other, which is left out. Against the centre of the top levels in cells of 256 atoms, in r²SCAN without spin–orbit coupling, an alloy's valence edge was mostly within 0.04 eV, but up to 0.12 too low in alloys of very unlike anions, whose highest, partly localised level lay up to 0.18 above it. The small cell also mixes the valleys, so the conduction edge can lie 0.3 eV above the cell's lowest level, and is then uncertain by about 0.1.", "definition": "A barrier is the step in energy that a carrier meets in passing from the first layer into the second, as the mean of the superlattice's two interfaces. For electrons it is the second layer's conduction edge less the first's, and for holes the first layer's valence edge less the second's.", "barriers_eV": {"HSE06": {"electrons": -0.876, "holes": -1.588}, "HSE06 with spin–orbit coupling": {"electrons": -0.876, "holes": -1.559}}, "alignment_as_calculated": "of type I, with both carriers in the second layer", "first_layer": {"material": "MgS0.1875Se0.8125", "cell": "one special quasirandom structure of 32 atoms", "unstrained_a_by_Vegards_law_A": 5.88, "mean_strain_in_plane_percent": 0.94, "strain_along_growth_axis_percent": -0.83, "mean_tensile_stress_in_plane_GPa": 0.8, "mean_bond_lengths_A": {"Mg–S": 2.48, "Mg–Se": 2.573}, "band_gap_eV": {"HSE06": 3.601, "HSE06 with spin–orbit coupling": 3.517}, "HSE06_valleys_above_conduction_edge_eV": {"Γ": [0.0], "X": [0.66, 0.67, 0.67], "Δ": [0.84, 0.86, 0.85], "L": [1.63, 1.63, 1.71, 1.71]}, "splitting_of_top_two_valence_bands_from_its_parents_under_this_strain_eV": 0.069, "small_cells_own_highest_level_above_the_valence_edge_eV": 0.013, "structure_before_relaxing": {"cell_A": [[8.393, 0.0, 0.0], [0.0, 11.87, 0.0], [0.0, 0.0, 8.269]], "symbols": ["Mg", "S", "Mg", "S", "Mg", "Se", "Mg", "Se", "Mg", "S", "Mg", "Se", "Mg", "Se", "Mg", "Se", "Mg", "Se", "Mg", "Se", "Mg", "Se", "Mg", "Se", "Mg", "Se", "Mg", "Se", "Mg", "Se", "Mg", "Se"], "positions_A": [[0.0, 0.0, 1.034], [0.0, 1.484, 3.101], [2.098, 2.968, 3.101], [2.098, 4.451, 1.034], [0.0, 0.0, 5.168], [0.0, 1.484, 7.236], [2.098, 2.968, 7.236], [2.098, 4.451, 5.168], [0.0, 5.935, 1.034], [0.0, 7.419, 3.101], [2.098, 8.902, 3.101], [2.098, 10.386, 1.034], [0.0, 5.935, 5.168], [0.0, 7.419, 7.236], [2.098, 8.902, 7.236], [2.098, 10.386, 5.168], [4.197, 0.0, 1.034], [4.197, 1.484, 3.101], [6.295, 2.968, 3.101], [6.295, 4.451, 1.034], [4.197, 0.0, 5.168], [4.197, 1.484, 7.236], [6.295, 2.968, 7.236], [6.295, 4.451, 5.168], [4.197, 5.935, 1.034], [4.197, 7.419, 3.101], [6.295, 8.902, 3.101], [6.295, 10.386, 1.034], [4.197, 5.935, 5.168], [4.197, 7.419, 7.236], [6.295, 8.902, 7.236], [6.295, 10.386, 5.168]]}, "structure_after_relaxing": {"cell_A": [[8.393, 0.0, 0.0], [0.0, 11.87, 0.0], [0.0, 0.0, 8.247]], "symbols": ["Mg", "S", "Mg", "S", "Mg", "Se", "Mg", "Se", "Mg", "S", "Mg", "Se", "Mg", "Se", "Mg", "Se", "Mg", "Se", "Mg", "Se", "Mg", "Se", "Mg", "Se", "Mg", "Se", "Mg", "Se", "Mg", "Se", "Mg", "Se"], "positions_A": [[-0.009, 0.037, 1.091], [0.02, 1.515, 3.076], [2.044, 2.96, 3.028], [2.079, 4.457, 1.051], [0.025, 0.074, 5.088], [0.013, 1.507, 7.228], [2.082, 3.03, 7.275], [2.071, 4.455, 5.13], [0.067, 5.914, 1.092], [0.006, 7.405, 3.079], [2.031, 8.839, 3.094], [2.069, 10.395, 1.054], [-0.006, 5.971, 5.093], [0.008, 7.4, 7.23], [2.083, 8.904, 7.216], [2.083, 10.399, 5.133], [4.186, -0.022, 1.035], [4.191, 1.517, 3.086], [6.367, 2.909, 3.092], [6.317, 4.47, 1.056], [4.204, -0.017, 5.149], [4.176, 1.514, 7.223], [6.3, 2.966, 7.228], [6.311, 4.457, 5.139], [4.131, 5.854, 1.034], [4.185, 7.415, 3.078], [6.355, 8.827, 3.088], [6.308, 10.396, 1.054], [4.188, 5.911, 5.15], [4.19, 7.417, 7.23], [6.311, 8.9, 7.218], [6.337, 10.403, 5.13]]}}, "second_layer": {"material": "InAs0.25P0.75", "cell": "one special quasirandom structure of 32 atoms", "unstrained_a_by_Vegards_law_A": 5.935, "mean_strain_in_plane_percent": 0.0, "strain_along_growth_axis_percent": -0.05, "mean_tensile_stress_in_plane_GPa": 0.0, "mean_bond_lengths_A": {"In–As": 2.616, "In–P": 2.554}, "band_gap_eV": {"HSE06": 1.137, "HSE06 with spin–orbit coupling": 1.082}, "HSE06_valleys_above_conduction_edge_eV": {"Γ": [0.0], "L": [0.9, 0.9, 0.9, 0.9], "X": [1.15, 1.15, 1.15], "Δ": [1.21, 1.22, 1.22]}, "splitting_of_top_two_valence_bands_from_its_parents_under_this_strain_eV": 0.0, "small_cells_own_highest_level_above_the_valence_edge_eV": 0.012, "structure_before_relaxing": {"cell_A": [[8.393, 0.0, 0.0], [0.0, 11.87, 0.0], [0.0, 0.0, 8.393]], "symbols": ["In", "As", "In", "As", "In", "P", "In", "P", "In", "P", "In", "As", "In", "P", "In", "As", "In", "P", "In", "P", "In", "P", "In", "P", "In", "P", "In", "P", "In", "P", "In", "P"], "positions_A": [[0.0, 0.0, 1.049], [0.0, 1.484, 3.148], [2.098, 2.968, 3.148], [2.098, 4.451, 1.049], [0.0, 0.0, 5.246], [0.0, 1.484, 7.344], [2.098, 2.968, 7.344], [2.098, 4.451, 5.246], [0.0, 5.935, 1.049], [0.0, 7.419, 3.148], [2.098, 8.902, 3.148], [2.098, 10.386, 1.049], [0.0, 5.935, 5.246], [0.0, 7.419, 7.344], [2.098, 8.902, 7.344], [2.098, 10.386, 5.246], [4.197, 0.0, 1.049], [4.197, 1.484, 3.148], [6.295, 2.968, 3.148], [6.295, 4.451, 1.049], [4.197, 0.0, 5.246], [4.197, 1.484, 7.344], [6.295, 2.968, 7.344], [6.295, 4.451, 5.246], [4.197, 5.935, 1.049], [4.197, 7.419, 3.148], [6.295, 8.902, 3.148], [6.295, 10.386, 1.049], [4.197, 5.935, 5.246], [4.197, 7.419, 7.344], [6.295, 8.902, 7.344], [6.295, 10.386, 5.246]]}, "structure_after_relaxing": {"cell_A": [[8.393, 0.0, 0.0], [0.0, 11.87, 0.0], [0.0, 0.0, 8.389]], "symbols": ["In", "As", "In", "As", "In", "P", "In", "P", "In", "P", "In", "As", "In", "P", "In", "As", "In", "P", "In", "P", "In", "P", "In", "P", "In", "P", "In", "P", "In", "P", "In", "P"], "positions_A": [[-0.044, -0.002, 1.006], [-0.019, 1.496, 3.151], [2.142, 2.97, 3.188], [2.104, 4.463, 1.04], [-0.05, -0.012, 5.285], [-0.022, 1.5, 7.334], [2.1, 2.934, 7.299], [2.105, 4.467, 5.253], [-0.048, 5.96, 1.049], [-0.025, 7.406, 3.155], [2.098, 8.828, 3.146], [2.107, 10.378, 1.042], [-0.008, 5.923, 5.244], [-0.025, 7.406, 7.332], [2.103, 8.818, 7.341], [2.108, 10.378, 5.249], [4.241, 0.035, 1.047], [4.221, 1.494, 3.152], [6.256, 3.027, 3.148], [6.288, 4.461, 1.04], [4.247, 0.026, 5.246], [4.218, 1.497, 7.334], [6.293, 2.99, 7.338], [6.289, 4.464, 5.252], [4.243, 5.97, 1.044], [4.22, 7.407, 3.155], [6.295, 8.912, 3.152], [6.285, 10.371, 1.042], [4.205, 5.933, 5.25], [4.22, 7.406, 7.332], [6.288, 8.902, 7.335], [6.286, 10.37, 5.249]]}}, "superlattice_before_relaxing": {"cell_A": [[8.393, 0.0, 0.0], [0.0, 11.87, 0.0], [0.0, 0.0, 33.272]], "symbols": ["Mg", "S", "Mg", "S", "Mg", "Se", "Mg", "Se", "Mg", "S", "Mg", "Se", "Mg", "Se", "Mg", "Se", "Mg", "Se", "Mg", "Se", "Mg", "Se", "Mg", "Se", "Mg", "Se", "Mg", "Se", "Mg", "Se", "Mg", "Se", "Mg", "S", "Mg", "S", "Mg", "Se", "Mg", "Se", "Mg", "S", "Mg", "Se", "Mg", "Se", "Mg", "Se", "Mg", "Se", "Mg", "Se", "Mg", "Se", "Mg", "Se", "Mg", "Se", "Mg", "Se", "Mg", "Se", "Mg", "Se", "In", "As", "In", "As", "In", "P", "In", "P", "In", "P", "In", "As", "In", "P", "In", "As", "In", "P", "In", "P", "In", "P", "In", "P", "In", "P", "In", "P", "In", "P", "In", "P", "In", "As", "In", "As", "In", "P", "In", "P", "In", "P", "In", "As", "In", "P", "In", "As", "In", "P", "In", "P", "In", "P", "In", "P", "In", "P", "In", "P", "In", "P", "In", "P"], "positions_A": [[8.384, 0.037, 1.091], [0.02, 1.515, 3.076], [2.044, 2.96, 3.028], [2.079, 4.457, 1.051], [0.025, 0.074, 5.088], [0.013, 1.507, 7.228], [2.082, 3.03, 7.275], [2.071, 4.455, 5.13], [0.067, 5.914, 1.092], [0.006, 7.405, 3.079], [2.031, 8.839, 3.094], [2.069, 10.395, 1.054], [8.387, 5.971, 5.093], [0.008, 7.4, 7.23], [2.083, 8.904, 7.216], [2.083, 10.399, 5.133], [4.186, 11.848, 1.035], [4.191, 1.517, 3.086], [6.367, 2.909, 3.092], [6.317, 4.47, 1.056], [4.204, 11.853, 5.149], [4.176, 1.514, 7.223], [6.3, 2.966, 7.228], [6.311, 4.457, 5.139], [4.131, 5.854, 1.034], [4.185, 7.415, 3.078], [6.355, 8.827, 3.088], [6.308, 10.396, 1.054], [4.188, 5.911, 5.15], [4.19, 7.417, 7.23], [6.311, 8.9, 7.218], [6.337, 10.403, 5.13], [8.384, 0.037, 9.338], [0.02, 1.515, 11.323], [2.044, 2.96, 11.275], [2.079, 4.457, 9.298], [0.025, 0.074, 13.335], [0.013, 1.507, 15.475], [2.082, 3.03, 15.522], [2.071, 4.455, 13.377], [0.067, 5.914, 9.339], [0.006, 7.405, 11.326], [2.031, 8.839, 11.34], [2.069, 10.395, 9.3], [8.387, 5.971, 13.34], [0.008, 7.4, 15.477], [2.083, 8.904, 15.462], [2.083, 10.399, 13.38], [4.186, 11.848, 9.282], [4.191, 1.517, 11.333], [6.367, 2.909, 11.338], [6.317, 4.47, 9.302], [4.204, 11.853, 13.396], [4.176, 1.514, 15.469], [6.3, 2.966, 15.474], [6.311, 4.457, 13.386], [4.131, 5.854, 9.281], [4.185, 7.415, 11.324], [6.355, 8.827, 11.335], [6.308, 10.396, 9.3], [4.188, 5.911, 13.397], [4.19, 7.417, 15.477], [6.311, 8.9, 15.465], [6.337, 10.403, 13.377], [8.349, 11.868, 17.499], [8.374, 1.496, 19.645], [2.142, 2.97, 19.682], [2.104, 4.463, 17.534], [8.343, 11.858, 21.778], [8.372, 1.5, 23.827], [2.1, 2.934, 23.793], [2.105, 4.467, 21.746], [8.346, 5.96, 17.543], [8.369, 7.406, 19.649], [2.098, 8.828, 19.639], [2.107, 10.378, 17.536], [8.385, 5.923, 21.737], [8.368, 7.406, 23.826], [2.103, 8.818, 23.834], [2.108, 10.378, 21.743], [4.241, 0.035, 17.54], [4.221, 1.494, 19.646], [6.256, 3.027, 19.641], [6.288, 4.461, 17.533], [4.247, 0.026, 21.739], [4.218, 1.497, 23.828], [6.293, 2.99, 23.831], [6.289, 4.464, 21.745], [4.243, 5.97, 17.537], [4.22, 7.407, 19.649], [6.295, 8.912, 19.645], [6.285, 10.371, 17.535], [4.205, 5.933, 21.743], [4.22, 7.406, 23.826], [6.288, 8.902, 23.828], [6.286, 10.37, 21.743], [8.349, 11.868, 25.888], [8.374, 1.496, 28.034], [2.142, 2.97, 28.071], [2.104, 4.463, 25.923], [8.343, 11.858, 30.168], [8.372, 1.5, 32.216], [2.1, 2.934, 32.182], [2.105, 4.467, 30.136], [8.346, 5.96, 25.932], [8.369, 7.406, 28.038], [2.098, 8.828, 28.028], [2.107, 10.378, 25.925], [8.385, 5.923, 30.126], [8.368, 7.406, 32.215], [2.103, 8.818, 32.224], [2.108, 10.378, 30.132], [4.241, 0.035, 25.929], [4.221, 1.494, 28.035], [6.256, 3.027, 28.031], [6.288, 4.461, 25.923], [4.247, 0.026, 30.128], [4.218, 1.497, 32.217], [6.293, 2.99, 32.221], [6.289, 4.464, 30.135], [4.243, 5.97, 25.926], [4.22, 7.407, 28.038], [6.295, 8.912, 28.034], [6.285, 10.371, 25.925], [4.205, 5.933, 30.132], [4.22, 7.406, 32.215], [6.288, 8.902, 32.217], [6.286, 10.37, 30.132]]}, "superlattice_after_relaxing": {"cell_A": [[8.393, 0.0, 0.0], [0.0, 11.87, 0.0], [0.0, 0.0, 33.272]], "symbols": ["Mg", "S", "Mg", "S", "Mg", "Se", "Mg", "Se", "Mg", "S", "Mg", "Se", "Mg", "Se", "Mg", "Se", "Mg", "Se", "Mg", "Se", "Mg", "Se", "Mg", "Se", "Mg", "Se", "Mg", "Se", "Mg", "Se", "Mg", "Se", "Mg", "S", "Mg", "S", "Mg", "Se", "Mg", "Se", "Mg", "S", "Mg", "Se", "Mg", "Se", "Mg", "Se", "Mg", "Se", "Mg", "Se", "Mg", "Se", "Mg", "Se", "Mg", "Se", "Mg", "Se", "Mg", "Se", "Mg", "Se", "In", "As", "In", "As", "In", "P", "In", "P", "In", "P", "In", "As", "In", "P", "In", "As", "In", "P", "In", "P", "In", "P", "In", "P", "In", "P", "In", "P", "In", "P", "In", "P", "In", "As", "In", "As", "In", "P", "In", "P", "In", "P", "In", "As", "In", "P", "In", "As", "In", "P", "In", "P", "In", "P", "In", "P", "In", "P", "In", "P", "In", "P", "In", "P"], "positions_A": [[8.393, 0.047, 1.082], [0.014, 1.464, 3.101], [2.035, 2.901, 3.018], [2.072, 4.419, 1.056], [0.008, 0.003, 5.088], [0.011, 1.462, 7.205], [2.088, 2.977, 7.241], [2.076, 4.407, 5.106], [0.068, 5.909, 1.07], [0.011, 7.357, 3.084], [2.034, 8.774, 3.101], [2.075, 10.371, 1.086], [8.396, 5.922, 5.082], [0.008, 7.352, 7.212], [2.092, 8.847, 7.192], [2.078, 10.349, 5.121], [4.197, 11.844, 0.999], [4.184, 1.468, 3.081], [6.36, 2.841, 3.085], [6.318, 4.444, 1.076], [4.194, 11.807, 5.131], [4.183, 1.462, 7.206], [6.302, 2.925, 7.198], [6.317, 4.411, 5.113], [4.125, 5.826, 1.02], [4.188, 7.366, 3.077], [6.361, 8.758, 3.075], [6.318, 10.368, 1.062], [4.194, 5.855, 5.132], [4.189, 7.352, 7.215], [6.303, 8.837, 7.196], [6.319, 10.342, 5.109], [8.391, -0.012, 9.304], [0.013, 1.461, 11.281], [2.033, 2.904, 11.213], [2.076, 4.407, 9.253], [-0.003, -0.007, 13.266], [-0.023, 1.455, 15.388], [2.093, 2.921, 15.398], [2.069, 4.402, 13.297], [0.063, 5.862, 9.31], [0.011, 7.345, 11.292], [2.032, 8.772, 11.286], [2.076, 10.345, 9.264], [8.386, 5.916, 13.303], [-0.024, 7.402, 15.413], [2.097, 8.855, 15.381], [2.072, 10.348, 13.303], [4.197, 11.795, 9.265], [4.181, 1.467, 11.308], [6.358, 2.847, 11.304], [6.316, 4.415, 9.278], [4.2, 11.783, 13.35], [4.219, 1.456, 15.426], [6.3, 2.988, 15.486], [6.321, 4.398, 13.344], [4.132, 5.795, 9.266], [4.184, 7.353, 11.301], [6.359, 8.751, 11.29], [6.315, 10.338, 9.271], [4.2, 5.831, 13.357], [4.221, 7.403, 15.401], [6.297, 8.937, 15.469], [6.322, 10.338, 13.315], [8.361, 11.812, 17.624], [8.379, 1.574, 19.66], [2.142, 3.063, 19.673], [2.109, 4.46, 17.466], [8.345, 11.93, 21.799], [8.372, 1.565, 23.855], [2.099, 3.003, 23.821], [2.104, 4.529, 21.766], [8.357, 5.917, 17.674], [8.373, 7.481, 19.677], [2.096, 8.916, 19.617], [2.118, 10.367, 17.45], [8.387, 5.992, 21.765], [8.37, 7.472, 23.854], [2.102, 8.888, 23.85], [2.106, 10.44, 21.749], [4.23, -0.004, 17.693], [4.218, 1.576, 19.685], [6.258, 3.109, 19.642], [6.284, 4.483, 17.507], [4.245, 0.092, 21.771], [4.217, 1.565, 23.857], [6.293, 3.056, 23.851], [6.291, 4.528, 21.764], [4.232, 5.946, 17.666], [4.216, 7.486, 19.683], [6.296, 8.987, 19.657], [6.278, 10.384, 17.525], [4.203, 5.998, 21.772], [4.219, 7.472, 23.854], [6.289, 8.968, 23.854], [6.287, 10.436, 21.768], [8.35, 11.936, 25.923], [8.371, 1.545, 28.086], [2.139, 3.023, 28.111], [2.102, 4.524, 25.962], [8.349, 11.93, 30.25], [8.392, 1.53, 32.327], [2.094, 2.957, 32.156], [2.107, 4.542, 30.168], [8.347, 6.027, 25.963], [8.366, 7.474, 28.069], [2.096, 8.895, 28.058], [2.106, 10.442, 25.95], [8.39, 6.0, 30.166], [8.392, 7.386, 32.304], [2.1, 8.799, 32.179], [2.112, 10.447, 30.169], [4.239, 0.1, 25.956], [4.224, 1.553, 28.063], [6.259, 3.091, 28.05], [6.289, 4.527, 25.944], [4.243, 0.111, 30.176], [4.198, 1.53, 32.289], [6.299, 2.945, 32.125], [6.287, 4.542, 30.147], [4.242, 6.034, 25.957], [4.223, 7.478, 28.064], [6.296, 8.99, 28.063], [6.286, 10.44, 25.95], [4.201, 6.021, 30.171], [4.199, 7.383, 32.315], [6.294, 8.812, 32.142], [6.283, 10.435, 30.178]]}, "run_times": ["r²SCAN+rVV10 relaxation of a strained layer in VASP, 2 runs (32 atoms): 1,262 to 6,605 s each on 16 vCPUs (AMD EPYC, Intel Xeon).", "r²SCAN and HSE06 levels of a strained layer in VASP, 2 runs (32 atoms): 2,073 to 2,191 s each on 16 vCPUs (AMD EPYC, Intel Xeon).", "r²SCAN levels of a strained layer, without and with spin–orbit coupling, in VASP, 2 runs (32 atoms): 382 to 1,480 s each on 16 vCPUs (AMD EPYC, Intel Xeon).", "r²SCAN relaxation of the superlattice in VASP (128 atoms): 3,050 s on 60 vCPUs (AMD EPYC)."]}